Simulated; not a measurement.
{"formula": "SrCa3Pd", "space_group": "Pm-3m", "property": "electric field gradients and quadrupole couplings", "method": {"name": "r²SCAN", "program": "dft", "known_error": "These runs use the DFT code's usual PAW data, as the ground state did."}, "notes": ["The gradients are for atoms at rest. Vzz is the tensor's principal value of largest size. A coupling is the size of eQVzz/h, for the isotope's tabulated quadrupole moment Q (Stone, IAEA, INDC(NDS)-0833, 2021).", "The gradients are those of the magnetic state, whose order, uneven filling of the orbitals or slight distortion can give a site a gradient or an asymmetry that the structure's symmetry forbids. Where it makes a site's atoms differ, the largest is given. An NQR line leaves out the hyperfine field of that order, which would split it."], "caution": "The crystal's structure or ground state is in some doubt; see the notes after the results.", "values": {"sites": {"Sr": {"Vzz_1e21_V_per_m2": 0.0}, "Ca": {"Vzz_1e21_V_per_m2": -3.87, "asymmetry": 0.0, "Vzz_axis": "along ⟨100⟩ (towards a neighbouring Pd)", "isotope": "43Ca", "quadrupole_coupling_size_MHz": 3.82, "highest_NQR_line_MHz": 0.818}, "Pd": {"Vzz_1e21_V_per_m2": 0.0}}}, "structure": {"cell": {"a": 5.754}, "sites": [["Sr", "1a", 0, 0, 0], ["Ca", "3c", 0, 0.5, 0.5], ["Pd", "1b", 0.5, 0.5, 0.5]], "relaxed_in": "r²SCAN", "starting_structure": "a calculated one from the Alexandria database"}, "ground_state": {"method": "r²SCAN", "program": "dft", "energy_above_hull_meV_per_atom": null, "magnetic_order": "ferromagnetic"}, "notes_on_the_results": {"notes": ["Among the atoms of Ca, Vzz lies along 3 different directions.", "The remaining notes are on the crystal's structure and ground state.", "DFT often gives a metal weak moments that the real one lacks, so this one's may not be real.", "We don't give the energy above the hull, which is in doubt."]}, "run_times": {"this_property": ["r²SCAN single point with electric field gradients (5 atoms, 2,000 k-points, spin-polarised): 3.3 min on 4 vCPUs (Intel Xeon).", "r²SCAN single point with electric field gradients on a coarser k-mesh as a check (5 atoms, 11×11×11 k-mesh, spin-polarised): 61 s on 4 vCPUs (Intel Xeon).", "Together these used 17 vCPU-minutes."]}}